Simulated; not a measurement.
{"formula": "C7H5Cl3O", "space_group": "P2_1/c", "property": "orbital make-up of the electronic states", "method": {"name": "r²SCAN+rVV10, with Löwdin's projections of the states", "program": "our DFT code", "known_error": "In our tests on 61 crystals, our DFT code and VASP agreed within 0.05 eV on a centre and 1 point on a share nine times in ten, but another choice of orbitals often changes a share by 10 to 60% of itself, and typically moves a centre by 0.1 eV, or by 0.3 for an early metal's d and 0.7 for a metal's p."}, "notes": ["Our DFT code projects the states on free atoms' orbitals, made orthogonal by Löwdin's method, and our own script averages over energy, so counts and shares are approximate.", "A shell's centre is the mean energy of the middle 80% of its filled states, over all its element's atoms, and its marks are the means around their 10% and 90% points. Its count includes its share of the bonds, so a formally empty shell has one too.", "Energies are from the valence-band top, and states are counted down to −12 eV. A shell may have gaps between its marks, so its centre is a mean and needn't be a level. Weight in a distant band can pull a mark far out, and the centre too.", "The shares of the highest filled and the lowest empty state are means over any states that are degenerate with them. Those within 0.3 eV can differ, since a flatter band nearby can outweigh that state.", "The rest of the states lies in shells that aren't named, such as most elements' outer s, or in no orbital, as between the atoms.", "The remaining notes are on the crystal's structure and ground state.", "In a crystal of molecules, the gap in r²SCAN+rVV10 was typically 35 to 45% narrower than by G₀W₀ in our tests."], "caution": "Some of these results are doubtful; see the notes after them.", "structure": {"cell": {"a": 14.618, "b": 3.904, "c": 16.012, "beta": 119.75}, "sites": [["C", "4e", 0.0266, 0.193, 0.1129], ["C", "4e", 0.2099, 0.091, 0.1944], ["C", "4e", 0.2518, 0.0245, 0.2926], ["C", "4e", 0.2745, 0.2375, 0.6665], ["C", "4e", 0.3532, 0.1209, 0.3607], ["C", "4e", 0.3764, 0.1381, 0.7328], ["C", "4e", 0.4141, 0.2109, 0.8292], ["H", "4e", 0.0274, 0.2351, 0.1807], ["H", "4e", 0.0445, 0.5573, 0.4379], ["H", "4e", 0.0319, 0.0619, 0.583], ["H", "4e", 0.3835, 0.0642, 0.436], ["H", "4e", 0.4242, 0.004, 0.7091], ["O", "4e", 0.1135, 0.5235, 0.6281], ["Cl", "4e", 0.1741, 0.684, 0.83], ["Cl", "4e", 0.2262, 0.145, 0.5466], ["Cl", "4e", 0.4585, 0.5864, 0.5879]], "relaxed_in": "r²SCAN+rVV10", "starting_structure": "a measured one from the Crystallography Open Database"}, "values": {"filled_shells": {"C 2p": {"electrons_per_atom": 2.7, "centre_eV": -4.91, "lower_mark_eV": -9.1, "upper_mark_eV": -0.6}, "H 1s": {"electrons_per_atom": 0.7, "centre_eV": -5.59, "lower_mark_eV": -10.9, "upper_mark_eV": -2.2}, "O 2p": {"electrons_per_atom": 4.4, "centre_eV": -3.86, "lower_mark_eV": -8.5, "upper_mark_eV": -0.8}, "Cl 3p": {"electrons_per_atom": 5.1, "centre_eV": -2.95, "lower_mark_eV": -6.3, "upper_mark_eV": -1.2}}, "shares_within_0.3_eV_of_the_valence_band_top_percent": {"C 2p": 63, "Cl 3p": 26, "O 2p": 8, "H 1s": 1, "the rest": 2}, "shares_within_0.3_eV_of_the_conduction_band_bottom_percent": {"C 2p": 84, "Cl 3p": 6, "H 1s": 1, "the rest": 9}, "shares_of_the_highest_filled_state_percent": {"C 2p": 66, "Cl 3p": 27, "O 2p": 5, "the rest": 2}, "shares_of_the_lowest_empty_state_percent": {"C 2p": 83, "Cl 3p": 4, "H 1s": 1, "the rest": 11}}, "ground_state": {"method": "r²SCAN+rVV10", "program": "our DFT code", "energy_above_hull_meV_per_atom": 279, "magnetic_order": "none"}, "notes_on_the_results": {"notes": ["What a shell has below the lowest energy that is counted, as in the 2s bands of N, O and F, is left out, so its count can be short. That limit may run through a band here, so the marks and centres of H 1s may depend on it."]}, "run_times": {"this_property": ["Our DFT code, r²SCAN+rVV10 single point with density of states (64 atoms, 63 k-points, 280-point k-mesh for the density of states): 3.2 min on 16 vCPUs (Intel Xeon)."]}}